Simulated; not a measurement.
{"formula": "La2Ag2Ga", "space_group": "C2/m", "property": "plasma frequency and Fermi velocity", "method": {"name": "r²SCAN", "program": "The DFT code and BoltzTraP2 26.3.1", "known_error": "In our tests on 28 metals, its plasma frequencies missed the measured ones by 13% in the median and were mostly too high, most of all in the magnets Fe and FeSn, at 1.7 and 2.6 times the measured."}, "notes": ["BoltzTraP2 interpolated the bands from 4838 irreducible k-points. The sums over the Fermi surface are at 300 K, without spin–orbit coupling. The plasma frequency is Drude's, unscreened. All electrons are taken to have one mean free path λ, which isn't calculated. Correlations that make electrons heavier are left out."], "values": {"plasma_frequency_eV": 2.39, "rms_fermi_velocity_1e5_m_per_s": 2.53, "resistivity_times_mean_free_path_1e-16_ohm_m2": 23.5, "lowest_plasma_frequency_eV": 1.99, "highest_plasma_frequency_eV": 2.6, "resistivity_times_mean_free_path_along_best_axis_1e-16_ohm_m2": 20.5, "resistivity_times_mean_free_path_along_worst_axis_1e-16_ohm_m2": 32.0}, "structure": {"cell": {"a": 11.11, "b": 4.584, "c": 11.407, "beta": 116.22}, "sites": [["La", "4i", 0.0321, 0, 0.3505], ["La", "4i", 0.1996, 0, 0.1147], ["Ag", "4i", 0.3559, 0, 0.4337], ["Ag", "4i", 0.4904, 0, 0.1189], ["Ga", "4i", 0.2694, 0, 0.6626]], "relaxed_in": "r²SCAN", "starting_structure": "a calculated one from the Alexandria database"}, "ground_state": {"method": "r²SCAN", "program": "dft", "energy_above_hull_meV_per_atom": 64, "magnetic_order": "none"}, "notes_on_the_results": {"notes": ["The plasma frequency is 2.60 eV along b, 2.53 along a and 1.99 normal to the ab plane, with a root mean square of 2.39. On their own k-mesh, these sums have 0.89 states per eV and atom at the Fermi level.", "The resistivity times λ is 20.5 × 10⁻¹⁶ Ω m² at 4° from a, 21.1 along b and 32.0 at 4° from the normal to the ab plane, with a harmonic mean of 23.5."]}, "run_times": {"this_property": ["r²SCAN single point with band energies, 13 runs (10 atoms, 200 k-points): from 21 s (bands at 82 k-points) to 1.9 min (bands at 1,210 k-points) on 16 vCPUs (Intel Xeon), summing to 12 min.", "BoltzTraP2, band interpolation and Boltzmann transport, 4 runs (10 atoms): from 3 s (7 bands, 82 irreducible k-points) to 11 s (8 bands, 1,639 irreducible k-points) on 4 vCPUs (AMD EPYC), summing to 20 s.", "BoltzTraP2, band interpolation and Boltzmann transport (10 atoms, 8 bands, 4,838 irreducible k-points): 57 s on 32 vCPUs (AMD EPYC).", "Together these used 3.7 vCPU-hours."]}}